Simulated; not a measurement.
{"formula": "Mg2PH", "space_group": "R-3m", "property": "relaxed structure and formation energy", "method": {"name": "r²SCAN", "program": "dft", "known_error": "On compounds other than oxides and halides in our tests, it missed measured formation enthalpies by 0.06 eV per atom and volumes by 1.6% on average. Its competing phases and elements may have used any of our builds. Put on one zero, their energies agreed within 0.13 meV per atom in nine of ten, but about one magnetic run in fifty ended in another state."}, "notes": ["A learned potential took the relaxation's first steps, and DFT finished it. No distortion of lower symmetry was looked for, except any that an order of spins or orbitals brings, so the crystal may be unstable against one.", "The hull is built from a list of measured and predicted phases of these elements, in the same method. Most of those were relaxed by a learned potential and then loosely by DFT, which in a few left the potential's cell as it was.", "The formation energy leaves out zero-point energy, which matters with so much hydrogen.", "The formation energy is relative to hcp Mg, black P (measured enthalpies usually start from red P or else from white P, which lies higher) and H₂ molecules.", "Our list of phases has no other structure of this formula, so none was compared.", "The gap in r²SCAN is typically 20 to 30% too narrow, by our tests."], "structure": {"cell": {"a": 4.006, "c": 17.608}, "sites": [["Mg", "6c", 0, 0, 0.3979], ["P", "3a", 0, 0, 0], ["H", "3b", 0, 0, 0.5]], "relaxed_in": "r²SCAN", "before_relaxation": {"source": "a calculated one from the Alexandria database", "space_group": "R-3m", "cell": {"a": 4.016, "c": 17.717}, "sites": [["Mg", "6c", 0, 0, 0.3979], ["P", "3a", 0, 0, 0], ["H", "3b", 0, 0, 0.5]]}}, "values": {"formation_energy_eV_per_atom": -0.548, "energy_above_hull_meV_per_atom": 66, "cohesive_energy_eV_per_atom": 2.83, "band_gap_eV": 2.3, "gap_is_direct": false, "least_direct_gap_eV": 3.14, "density_g_per_cm3": 1.64, "volume_Å3_per_atom": 20.39, "magnetic_order": "none", "dimensions_of_bonding": 3, "is_polar": false, "nearest_neighbours_Å": {"Mg–H": 1.8, "Mg–P": 2.58}, "neighbours": {"Mg": "1 H at 1.80 Å and 3 P at 2.58 Å [MgHP₃ tetrahedron, angles 102 to 116°]", "P": "6 Mg at 2.58 Å", "H": "2 Mg at 1.80 Å (180° apart)"}, "shortest_distances_of_other_pairs_Å": {"Mg–Mg": 3.24}, "lowest_mixture_of_other_formulas": [{"formula": "Mg3P2", "space_group": "Ia-3", "share_of_atoms": 0.625, "formation_energy_eV_per_atom": -0.824, "structure_is_from": "the Materials Project"}, {"formula": "MgH2", "space_group": "P4_2/mnm", "share_of_atoms": 0.375, "formation_energy_eV_per_atom": -0.265, "structure_is_from": "the Materials Project"}], "energy_above_that_mixture_meV_per_atom": 66}, "notes_on_the_results": {"notes": ["Through its 3 P and 1 H, Mg shares edges with 3 Mg, and corners with 10 Mg (Mg–H/P–Mg 102 to 180°).", "No moments survive from a start with parallel spins.", "The band gap is indirect, from Γ to the zone-boundary point k = (0.5, 0, 0.5). The least direct gap lies at the zone-boundary point k = (0.5, 0, 0.5). Here k is in the reciprocal axes of the conventional cell."]}, "run_times": {"relaxation_and_ground_state": ["The learned potential PET-MAD, first guess at the structure, which DFT may not use (4 atoms): 13 s on 4 vCPUs (AMD EPYC).", "r²SCAN single point, 2 runs (4 atoms): 5 s (108 k-points, spin-polarised) and 6 s (500 k-points) on 4 vCPUs (Intel Xeon).", "r²SCAN relaxation (4 atoms, 108 k-points, 5 steps): 7 s on 4 vCPUs (Intel Xeon).", "r²SCAN single point with band energies, 2 runs (4 atoms, 108 k-points): 4 s (bands at 20 k-points) and 5 s (bands at 91 k-points) on 4 vCPUs (Intel Xeon).", "Together these used 2.7 vCPU-minutes."]}}